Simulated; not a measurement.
{"formula": "CuMnNp2O8", "space_group": "Cmmm", "property": "magnetic ground state among collinear orders", "method": {"name": "r²SCAN", "program": "dft", "known_error": "On compounds of Ce, Yb and the actinides in our tests, it told rightly whether a magnet has a net moment or is an antiferromagnet in 29 of 41, and gave moments to 30 of 43 that have no magnetic order."}, "notes": ["The moments are spins alone, and a site's is that within a sphere whose radius is about 0.4 of its atom's shortest bond.", "A label such as O1 counts that element's sites, in the structure's order.", "The values with spin–orbit coupling rest on a further run, with no atom moved and the spins started along c. All the others leave it out. A small change in an actinide's spin doesn't show that the coupling matters little.", "The polarisation is averaged over about 0.1 eV.", "r²SCAN binds monovalent Cu in oxides too weakly against divalent Cu and the metal, by about 0.1 eV for each Cu atom in our test against measurement. So it makes Cu₂O unstable against CuO and Cu, though the real one is stable.", "A partly filled 5f shell has several states in r²SCAN, and a calculation can end in one that is up to 0.1 eV per atom above the lowest, with another gap and another ranking of the magnetic orders.", "The moments on neptunium are the spins alone, without the orbital moment, which opposes the spin and is usually as large or larger. The real moments on neptunium, and their order, may be quite different, or they may vanish.", "Without a U, r²SCAN can turn an insulating oxide or halide with moments into a metal.", "r²SCAN can give a metal moments that are too large, or that the real one lacks, and can choose the wrong order."], "caution": "Some of these results are doubtful; see the notes after them.", "values": {"magnetic_order": "ferrimagnetic", "kind_of_order_is_decided_in_this_method": true, "net_moment_μB_per_formula_unit": 6.0, "magnetisation_T": 0.48, "site_moments_μB": {"Cu": -0.62, "Mn": 3.18, "Np": 1.38, "O1": -0.12, "O2": -0.05, "O3": -0.09}, "spin_polarisation_at_fermi_level_percent": 100, "whole_band_gap_of_the_insulating_spin_eV": 2.07, "with_spin_orbit": {"sizes_of_spin_moments_μB": {"Cu": 0.6, "Mn": 3.19, "Np": 1.26}, "net_spin_moment_μB_per_formula_unit": 5.81}, "without_it_on_the_same_k_points": {"sizes_of_spin_moments_μB": {"Cu": 0.61, "Mn": 3.18, "Np": 1.37}, "net_spin_moment_μB_per_formula_unit": 6.0}, "list_of_orders": [{"order": "the ground state's order (spins opposed in none of the Np–Np pairs at 3.50 Å, all of the Cu–Mn pairs at 3.51 Å, all of the Cu–Np pairs at 3.63 Å, all at 3.70 Å and none of the Mn–Np pairs at 3.71 Å)", "energy_meV_per_magnetic_atom": -7.8}, {"order": "parallel spins", "energy_meV_per_magnetic_atom": 0}, {"order": "spins opposed in none of the Np–Np pairs at 3.50 Å, none of the Cu–Mn pairs at 3.51 Å, all of the Cu–Np pairs at 3.63 Å, none at 3.70 Å and none of the Mn–Np pairs at 3.71 Å", "energy_meV_per_magnetic_atom": 13.7}, {"order": "spins opposed in all of the Np–Np pairs at 3.50 Å, half of the Cu–Mn pairs at 3.51 Å, half of the Cu–Np pairs at 3.63 Å, half at 3.70 Å and half of the Mn–Np pairs at 3.71 Å", "energy_meV_per_magnetic_atom": 35}, {"order": "Cu and Mn opposed to Np (spins opposed in none of the Np–Np pairs at 3.50 Å, none of the Cu–Mn pairs at 3.51 Å, all of the Cu–Np pairs at 3.63 Å, all at 3.70 Å and all of the Mn–Np pairs at 3.71 Å)", "energy_meV_per_magnetic_atom": 36}, {"order": "Cu and Np opposed to Mn (spins opposed in none of the Np–Np pairs at 3.50 Å, all of the Cu–Mn pairs at 3.51 Å, none of the Cu–Np pairs at 3.63 Å, none at 3.70 Å and all of the Mn–Np pairs at 3.71 Å)", "energy_meV_per_magnetic_atom": 42}]}, "structure": {"cell": {"a": 6.36, "b": 6.526, "c": 7.017}, "sites": [["Cu", "2a", 0, 0, 0], ["Mn", "2d", 0, 0, 0.5], ["Np", "4l", 0, 0.5, 0.2488], ["O", "4g", 0.2964, 0, 0], ["O", "4h", 0.2917, 0, 0.5], ["O", "8n", 0, 0.2007, 0.2632]], "relaxed_in": "r²SCAN", "starting_structure": "a calculated one from the Alexandria database"}, "ground_state": {"method": "r²SCAN", "program": "dft", "energy_above_hull_meV_per_atom": 76}, "notes_on_the_results": {"notes": ["By their coarse meshes of k-points, the list's energies can be several meV off.", "Spins are parallel out to 3.49 Å, and opposed in all of the Cu–Mn pairs at 3.51 Å and in none of the Np–Np pairs at 3.53 Å.", "This is the lowest state found from 15 collinear starts. The list's distances and energies, per Cu or Mn or Np atom, are from rougher runs with fewer k-points, on the structure relaxed from parallel spins. With the two compared states relaxed and with the full k-points, this state lies 9.6 meV per Cu or Mn or Np atom below parallel spins. The list leaves out further states, from +14.1 up.", "It is a half-metal, with its gap in the minority spin. r²SCAN puts the filled 5f levels of neptunium too high and the empty ones too low, which can close a gap, and then makes its magnetic order and spin polarisation unreliable."]}}